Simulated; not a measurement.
{"material": "amorphous In₀.₇Ca₀.₃O₁.₃₅ on 4H-SiC", "family": "amorphous insulators on GaN and silicon carbide", "design": {"channel": "4H-SiC", "host": "In", "guest": "Ca", "share": 0.3, "nitrogen": 0}, "what": "one periodic stack of partly crystallised In₀.₇Ca₀.₃O₁.₃₅ and 4H-SiC(0001), with two interfaces", "formula": "Ca14In32C120H24O74Si120", "method": "Quenched from the melt with the learned potential PET-MAD, and partly relaxed in r²SCAN with the channel's inner planes held. The barriers use this stack's line-up, HSE06 edges for the channel, and dielectric-dependent PBE0 edges for the vibrating glass. The channel is two mirrored halves, whose backs are capped with hydrogen and face each other across a gap.", "check_against_measurements": {"summary": "Barriers for holes were compared with 18 photoemission values from three groups, mostly of simple oxides on GaN. A change of insulator within one group's values was 0.63 eV off, against 1.03 eV for predicting no change, but among the metal oxides alone it was hardly better than predicting no change. Barriers for electrons failed the same check (1.6 eV off, no better than no change), and oxynitrides, the interface's own dipole and the other properties are unchecked.", "properties": {"barrier for holes": {"bar": "missed, with an error in a change of 0.63 eV, where 0.5 was allowed and predicting no change gives 1.03", "least_change_taken_as_resolved": "0.65 eV"}}, "failed": {"barrier for electrons": "an error in a change of 1.63 eV, against a bar of 0.50 and 1.60 for predicting no change"}}, "known_limit": "Against 12 measured cases on GaN and SiC, ten of this method's conduction edges were within about 0.8 eV, as often high as low. MgO's was about 3 eV too low, and that of an oxide of Al and Ti 1.5 eV too high. So a change in the barrier for electrons between insulators was no better than predicting none.", "caveats": ["By our own rule, a cell is partly crystallised if its cations' strongest Bragg peak is over half a perfect crystal's. Glassy ones have 0.15 to 0.4 of it, and some lie between.", "The hybrid's gaps of these glasses can miss those of real films by about 2 eV either way. Silica's is 9.9 eV against a measured 8.9 (Afanas'ev and Stesmans, 2000), and MgO's barriers on GaN are 2.3 eV for holes and 0.1 for electrons, against a measured 1.2 and 2.8 (Supardan and colleagues, 2019)."], "quench_ps": 13.8, "partly_crystallised": true, "strongest_bragg_peak_of_the_cations": 0.638, "barriers_ev": {"electrons": null, "holes": null}, "r2scan_gap_at_one_k_point_ev": 0.161, "largest_force_left_ev_angstrom": 0.795, "structure_from_learned_potential": {"lattice_angstrom": [[9.228, 5.328, 0.0], [-9.228, 5.328, 0.0], [0.0, 0.0, 47.301]], "sites_fractional": [["Si", 0.0035, 0.5055, 0.5794], ["Si", 0.1689, 0.8377, 0.5797], ["Si", 0.0091, 0.0045, 0.5798], ["Si", 0.1678, 0.3405, 0.5809], ["Si", 0.3434, 0.6776, 0.5801], ["Si", 0.3361, 0.174, 0.5806], ["Si", 0.4999, 0.5039, 0.58], ["Si", 0.6743, 0.8396, 0.5808], ["Si", 0.504, 0.0075, 0.5803], ["Si", 0.6663, 0.3392, 0.5799], ["Si", 0.8364, 0.6727, 0.5792], ["Si", 0.8373, 0.1677, 0.5808], ["C", 0.1723, 0.6713, 0.5666], ["C", 0.3362, 0.0052, 0.5667], ["C", 0.171, 0.1754, 0.5664], ["C", 0.3353, 0.5065, 0.5668], ["C", 0.5074, 0.8415, 0.5667], ["C", 0.5019, 0.3388, 0.5659], ["C", 0.6681, 0.6704, 0.5667], ["C", 0.8386, 0.0031, 0.5664], ["C", 0.6705, 0.1725, 0.567], ["C", 0.8359, 0.5045, 0.5664], ["C", 0.0028, 0.8353, 0.5655], ["C", 0.0011, 0.3372, 0.5666], ["Si", 0.1677, 0.6673, 0.5265], ["Si", 0.3337, 0.001, 0.5267], ["Si", 0.1674, 0.1686, 0.5267], ["Si", 0.3334, 0.5008, 0.5267], ["Si", 0.5014, 0.8348, 0.5267], ["Si", 0.5, 0.3341, 0.5265], ["Si", 0.6668, 0.6674, 0.5266], ["Si", 0.8341, 0.0004, 0.5267], ["Si", 0.6672, 0.1676, 0.5269], ["Si", 0.8336, 0.5005, 0.5264], ["Si", 0.0003, 0.8335, 0.5262], ["Si", 0.0, 0.3335, 0.5267], ["C", 0.1667, 0.5, 0.5129], ["C", 0.3333, 0.8333, 0.5129], ["C", 0.1667, 1.0, 0.5129], ["C", 0.3333, 0.3333, 0.5129], ["C", 0.5, 0.6667, 0.5129], ["C", 0.5, 0.1667, 0.5129], ["C", 0.6667, 0.5, 0.5129], ["C", 0.8333, 0.8333, 0.5129], ["C", 0.6667, 1.0, 0.5129], ["C", 0.8333, 0.3333, 0.5129], ["C", 0.0, 0.6667, 0.5129], ["C", 0.0, 0.1667, 0.5129], ["Si", 0.1667, 0.5, 0.4729], ["Si", 0.3333, 0.8333, 0.4729], ["Si", 0.1667, 1.0, 0.4729], ["Si", 0.3333, 0.3333, 0.4729], ["Si", 0.5, 0.6667, 0.4729], ["Si", 0.5, 0.1667, 0.4729], ["Si", 0.6667, 0.5, 0.4729], ["Si", 0.8333, 0.8333, 0.4729], ["Si", 0.6667, 1.0, 0.4729], ["Si", 0.8333, 0.3333, 0.4729], ["Si", 0.0, 0.6667, 0.4729], ["Si", 0.0, 0.1667, 0.4729], ["C", 0.1667, 0.6667, 0.4596], ["C", 0.3333, 0.0, 0.4596], ["C", 0.1667, 0.1667, 0.4596], ["C", 0.3333, 0.5, 0.4596], ["C", 0.5, 0.8333, 0.4596], ["C", 0.5, 0.3333, 0.4596], ["C", 0.6667, 0.6667, 0.4596], ["C", 0.8333, 0.0, 0.4596], ["C", 0.6667, 0.1667, 0.4596], ["C", 0.8333, 0.5, 0.4596], ["C", 0.0, 0.8333, 0.4596], ["C", 0.0, 0.3333, 0.4596], ["Si", 0.1667, 0.6667, 0.4197], ["Si", 0.3333, 0.0, 0.4197], ["Si", 0.1667, 0.1667, 0.4197], ["Si", 0.3333, 0.5, 0.4197], ["Si", 0.5, 0.8333, 0.4197], ["Si", 0.5, 0.3333, 0.4197], ["Si", 0.6667, 0.6667, 0.4197], ["Si", 0.8333, 0.0, 0.4197], ["Si", 0.6667, 0.1667, 0.4197], ["Si", 0.8333, 0.5, 0.4197], ["Si", 0.0, 0.8333, 0.4197], ["Si", 0.0, 0.3333, 0.4197], ["C", 1.0, 0.5, 0.4065], ["C", 0.1667, 0.8333, 0.4065], ["C", 0.0, 0.0, 0.4065], ["C", 0.1667, 0.3333, 0.4065], ["C", 0.3333, 0.6667, 0.4065], ["C", 0.3333, 0.1667, 0.4065], ["C", 0.5, 0.5, 0.4065], ["C", 0.6667, 0.8333, 0.4065], ["C", 0.5, 1.0, 0.4065], ["C", 0.6667, 0.3333, 0.4065], ["C", 0.8333, 0.6667, 0.4065], ["C", 0.8333, 0.1667, 0.4065], ["Si", 1.0, 0.5, 0.3664], ["Si", 0.1667, 0.8333, 0.3664], ["Si", 0.0, 0.0, 0.3664], ["Si", 0.1667, 0.3333, 0.3664], ["Si", 0.3333, 0.6667, 0.3664], ["Si", 0.3333, 0.1667, 0.3664], ["Si", 0.5, 0.5, 0.3664], ["Si", 0.6667, 0.8333, 0.3664], ["Si", 0.5, 1.0, 0.3664], ["Si", 0.6667, 0.3333, 0.3664], ["Si", 0.8333, 0.6667, 0.3664], ["Si", 0.8333, 0.1667, 0.3664], ["C", 0.1667, 0.6667, 0.3531], ["C", 0.3333, 0.0, 0.3531], ["C", 0.1667, 0.1667, 0.3531], ["C", 0.3333, 0.5, 0.3531], ["C", 0.5, 0.8333, 0.3531], ["C", 0.5, 0.3333, 0.3531], ["C", 0.6667, 0.6667, 0.3531], ["C", 0.8333, 0.0, 0.3531], ["C", 0.6667, 0.1667, 0.3531], ["C", 0.8333, 0.5, 0.3531], ["C", 0.0, 0.8333, 0.3531], ["C", 0.0, 0.3333, 0.3531], ["H", 0.1667, 0.6667, 0.3305], ["H", 0.3333, 0.0, 0.3305], ["H", 0.1667, 0.1667, 0.3305], ["H", 0.3333, 0.5, 0.3305], ["H", 0.5, 0.8333, 0.3305], ["H", 0.5, 0.3333, 0.3305], ["H", 0.6667, 0.6667, 0.3305], ["H", 0.8333, 0.0, 0.3305], ["H", 0.6667, 0.1667, 0.3305], ["H", 0.8333, 0.5, 0.3305], ["H", 0.0, 0.8333, 0.3305], ["H", 0.0, 0.3333, 0.3305], ["Si", 0.9993, 0.4962, 0.9993], ["Si", 0.1609, 0.8351, 0.9992], ["Si", 0.9943, 0.9996, 0.0013], ["Si", 0.1702, 0.3356, 0.9994], ["Si", 0.3305, 0.6702, 0.9985], ["Si", 0.3294, 0.1651, 0.9988], ["Si", 0.5, 0.5055, 0.9996], ["Si", 0.6645, 0.8335, 0.999], ["Si", 0.4958, 0.9979, 0.9998], ["Si", 0.6653, 0.331, 0.9999], ["Si", 0.8336, 0.6653, 0.0008], ["Si", 0.8328, 0.1646, 0.0009], ["C", 0.1626, 0.667, 0.0124], ["C", 0.3308, 0.0004, 0.0129], ["C", 0.1662, 0.1671, 0.0132], ["C", 0.3339, 0.5038, 0.013], ["C", 0.4982, 0.8336, 0.013], ["C", 0.4984, 0.3342, 0.0119], ["C", 0.6669, 0.6676, 0.0132], ["C", 0.8285, 0.9987, 0.0142], ["C", 0.6647, 0.1654, 0.013], ["C", 0.8322, 0.4967, 0.013], ["C", 0.9968, 0.8331, 0.0141], ["C", 0.0008, 0.3319, 0.0132], ["Si", 0.166, 0.6668, 0.0525], ["Si", 0.3326, 1.0, 0.0528], ["Si", 0.167, 0.1669, 0.053], ["Si", 0.3336, 0.501, 0.0528], ["Si", 0.4996, 0.8332, 0.0527], ["Si", 0.4995, 0.3334, 0.0526], ["Si", 0.6666, 0.6671, 0.053], ["Si", 0.8321, 0.9995, 0.0534], ["Si", 0.6662, 0.1663, 0.0531], ["Si", 0.8333, 0.4993, 0.053], ["Si", 0.9997, 0.8332, 0.0534], ["Si", 0.0005, 0.3332, 0.053], ["C", 0.1667, 0.5, 0.0664], ["C", 0.3333, 0.8333, 0.0664], ["C", 0.1667, 1.0, 0.0664], ["C", 0.3333, 0.3333, 0.0664], ["C", 0.5, 0.6667, 0.0664], ["C", 0.5, 0.1667, 0.0664], ["C", 0.6667, 0.5, 0.0664], ["C", 0.8333, 0.8333, 0.0664], ["C", 0.6667, 1.0, 0.0664], ["C", 0.8333, 0.3333, 0.0664], ["C", 0.0, 0.6667, 0.0664], ["C", 0.0, 0.1667, 0.0664], ["Si", 0.1667, 0.5, 0.1065], ["Si", 0.3333, 0.8333, 0.1065], ["Si", 0.1667, 1.0, 0.1065], ["Si", 0.3333, 0.3333, 0.1065], ["Si", 0.5, 0.6667, 0.1065], ["Si", 0.5, 0.1667, 0.1065], ["Si", 0.6667, 0.5, 0.1065], ["Si", 0.8333, 0.8333, 0.1065], ["Si", 0.6667, 1.0, 0.1065], ["Si", 0.8333, 0.3333, 0.1065], ["Si", 0.0, 0.6667, 0.1065], ["Si", 0.0, 0.1667, 0.1065], ["C", 0.1667, 0.6667, 0.1198], ["C", 0.3333, 0.0, 0.1198], ["C", 0.1667, 0.1667, 0.1198], ["C", 0.3333, 0.5, 0.1198], ["C", 0.5, 0.8333, 0.1198], ["C", 0.5, 0.3333, 0.1198], ["C", 0.6667, 0.6667, 0.1198], ["C", 0.8333, 0.0, 0.1198], ["C", 0.6667, 0.1667, 0.1198], ["C", 0.8333, 0.5, 0.1198], ["C", 0.0, 0.8333, 0.1198], ["C", 0.0, 0.3333, 0.1198], ["Si", 0.1667, 0.6667, 0.1597], ["Si", 0.3333, 0.0, 0.1597], ["Si", 0.1667, 0.1667, 0.1597], ["Si", 0.3333, 0.5, 0.1597], ["Si", 0.5, 0.8333, 0.1597], ["Si", 0.5, 0.3333, 0.1597], ["Si", 0.6667, 0.6667, 0.1597], ["Si", 0.8333, 0.0, 0.1597], ["Si", 0.6667, 0.1667, 0.1597], ["Si", 0.8333, 0.5, 0.1597], ["Si", 0.0, 0.8333, 0.1597], ["Si", 0.0, 0.3333, 0.1597], ["C", 1.0, 0.5, 0.1729], ["C", 0.1667, 0.8333, 0.1729], ["C", 0.0, 0.0, 0.1729], ["C", 0.1667, 0.3333, 0.1729], ["C", 0.3333, 0.6667, 0.1729], ["C", 0.3333, 0.1667, 0.1729], ["C", 0.5, 0.5, 0.1729], ["C", 0.6667, 0.8333, 0.1729], ["C", 0.5, 1.0, 0.1729], ["C", 0.6667, 0.3333, 0.1729], ["C", 0.8333, 0.6667, 0.1729], ["C", 0.8333, 0.1667, 0.1729], ["Si", 1.0, 0.5, 0.2129], ["Si", 0.1667, 0.8333, 0.2129], ["Si", 0.0, 0.0, 0.2129], ["Si", 0.1667, 0.3333, 0.2129], ["Si", 0.3333, 0.6667, 0.2129], ["Si", 0.3333, 0.1667, 0.2129], ["Si", 0.5, 0.5, 0.2129], ["Si", 0.6667, 0.8333, 0.2129], ["Si", 0.5, 1.0, 0.2129], ["Si", 0.6667, 0.3333, 0.2129], ["Si", 0.8333, 0.6667, 0.2129], ["Si", 0.8333, 0.1667, 0.2129], ["C", 0.1667, 0.6667, 0.2263], ["C", 0.3333, 0.0, 0.2263], ["C", 0.1667, 0.1667, 0.2263], ["C", 0.3333, 0.5, 0.2263], ["C", 0.5, 0.8333, 0.2263], ["C", 0.5, 0.3333, 0.2263], ["C", 0.6667, 0.6667, 0.2263], ["C", 0.8333, 0.0, 0.2263], ["C", 0.6667, 0.1667, 0.2263], ["C", 0.8333, 0.5, 0.2263], ["C", 0.0, 0.8333, 0.2263], ["C", 0.0, 0.3333, 0.2263], ["H", 0.1667, 0.6667, 0.2489], ["H", 0.3333, 0.0, 0.2489], ["H", 0.1667, 0.1667, 0.2489], ["H", 0.3333, 0.5, 0.2489], ["H", 0.5, 0.8333, 0.2489], ["H", 0.5, 0.3333, 0.2489], ["H", 0.6667, 0.6667, 0.2489], ["H", 0.8333, 0.0, 0.2489], ["H", 0.6667, 0.1667, 0.2489], ["H", 0.8333, 0.5, 0.2489], ["H", 0.0, 0.8333, 0.2489], ["H", 0.0, 0.3333, 0.2489], ["In", 0.1698, 0.0883, 0.8281], ["Ca", 0.3051, 0.8391, 0.9339], ["O", 0.8335, 0.5378, 0.663], ["O", 0.4462, 0.9322, 0.6779], ["O", 0.492, 0.5022, 0.6147], ["O", 0.8546, 0.6227, 0.7348], ["In", 0.7153, 0.6777, 0.7551], ["O", 0.66, 0.828, 0.9648], ["O", 0.5843, 0.0803, 0.7862], ["O", 0.2192, 0.2854, 0.8469], ["O", 0.9985, 0.9332, 0.8534], ["O", 0.1826, 0.346, 0.9652], ["In", 0.4733, 0.6313, 0.8142], ["In", 0.5257, 0.845, 0.8757], ["In", 0.5193, 0.1877, 0.8135], ["O", 0.6357, 0.3795, 0.7868], ["O", 0.1671, 0.4327, 0.9076], ["O", 0.6617, 0.322, 0.9641], ["Ca", 0.9043, 0.0223, 0.6443], ["Ca", 0.5985, 0.5141, 0.8759], ["O", 0.9215, 0.8269, 0.9144], ["In", 0.0417, 0.7848, 0.7547], ["O", 0.5045, 0.0111, 0.6152], ["In", 0.8712, 0.5199, 0.9359], ["O", 0.9894, 0.9551, 0.7386], ["O", 0.9964, 0.8857, 0.6715], ["In", 0.1097, 0.9942, 0.9389], ["In", 0.1046, 0.1507, 0.7596], ["Ca", 0.8282, 0.3311, 0.639], ["O", 0.1063, 0.3303, 0.7441], ["In", 0.2498, 0.7494, 0.7024], ["O", 0.6846, 0.5077, 0.9191], ["Ca", 0.5504, 0.8856, 0.7569], ["O", 0.3308, 0.188, 0.7979], ["O", 0.9355, 0.3955, 0.783], ["O", 0.6246, 0.7647, 0.7844], ["O", 0.4071, 0.7585, 0.8358], ["O", 0.2044, 0.8878, 0.7251], ["O", 0.9917, 0.4765, 0.9646], ["In", 0.835, 0.9732, 0.7104], ["O", 0.8357, 0.655, 0.9663], ["O", 0.169, 0.8353, 0.6139], ["O", 0.3431, 0.1829, 0.6145], ["O", 0.0752, 0.6862, 0.8482], ["Ca", 0.8776, 0.541, 0.8087], ["O", 0.3501, 0.6926, 0.7344], ["O", 0.2449, 0.4734, 0.6753], ["O", 0.3266, 0.6815, 0.9646], ["O", 0.7114, 0.9709, 0.6732], ["O", 0.006, 0.512, 0.6145], ["Ca", 0.4198, 0.1254, 0.881], ["Ca", 0.8177, 0.8685, 0.816], ["O", 0.7252, 0.0159, 0.8596], ["In", 0.4259, 0.3647, 0.772], ["O", 0.6209, 0.2867, 0.8535], ["O", 0.3243, 0.0117, 0.8384], ["Ca", 0.3793, 0.5827, 0.9306], ["In", 0.0531, 0.8112, 0.8817], ["In", 0.1872, 0.5456, 0.6386], ["O", 0.4035, 0.3229, 0.9015], ["O", 0.3319, 0.1604, 0.6786], ["In", 0.5436, 0.8779, 0.641], ["In", 0.6575, 0.515, 0.6392], ["O", 0.6641, 0.3488, 0.6145], ["In", 0.7346, 0.2588, 0.7618], ["O", 0.8316, 0.6739, 0.6141], ["In", 0.1196, 0.5557, 0.8788], ["O", 0.6085, 0.731, 0.9017], ["Ca", 0.0652, 0.3257, 0.8158], ["Ca", 0.4684, 0.6127, 0.7036], ["O", 0.3266, 0.1669, 0.9634], ["In", 0.2535, 0.8058, 0.8216], ["In", 0.7657, 0.2248, 0.8718], ["O", 0.6822, 0.8449, 0.6157], ["O", 0.2997, 0.4741, 0.7907], ["In", 0.1951, 0.2728, 0.8888], ["O", 0.9774, 0.0001, 0.9678], ["O", 0.0287, 0.001, 0.6129], ["O", 0.0176, 0.101, 0.8001], ["O", 0.1542, 0.7098, 0.7835], ["O", 0.8894, 0.7413, 0.7876], ["O", 0.8404, 0.1624, 0.615], ["O", 0.1545, 0.8487, 0.9652], ["In", 0.0643, 0.3472, 0.7014], ["O", 0.7368, 0.0876, 0.7341], ["O", 0.3622, 0.6953, 0.6154], ["In", 0.4702, 0.3151, 0.7078], ["O", 0.6643, 0.7908, 0.7252], ["O", 0.9688, 0.374, 0.8543], ["O", 0.3285, 0.7205, 0.8953], ["O", 0.16, 0.6967, 0.6632], ["O", 0.2263, 0.9753, 0.9056], ["O", 0.5045, 0.5154, 0.9644], ["In", 0.1467, 0.0225, 0.7015], ["In", 0.1626, 0.5369, 0.7596], ["O", 0.0369, 0.6417, 0.9079], ["O", 0.5586, 0.0478, 0.9018], ["In", 0.0111, 0.2973, 0.939], ["O", 0.169, 0.3582, 0.6156], ["O", 0.8572, 0.2977, 0.6852], ["O", 0.5238, 0.4952, 0.738], ["O", 0.0303, 0.1313, 0.9142], ["O", 0.8315, 0.1635, 0.9659], ["O", 0.0253, 0.1382, 0.6915], ["In", 0.661, 0.138, 0.9403], ["Ca", 0.3292, 0.0122, 0.6427], ["O", 0.6376, 0.6601, 0.8404], ["In", 0.8512, 0.485, 0.704], ["In", 0.728, 0.7223, 0.9379], ["In", 0.4963, 0.3447, 0.9419], ["O", 0.0611, 0.5399, 0.7192], ["O", 0.8333, 0.3029, 0.9152], ["In", 0.002, 0.7377, 0.644], ["In", 0.6482, 0.1077, 0.6956], ["Ca", 0.3153, 0.3247, 0.6458], ["O", 0.6475, 0.2883, 0.7199], ["Ca", 0.8545, 0.9518, 0.8872], ["O", 0.2997, 0.208, 0.7384], ["O", 0.4906, 0.9988, 0.9651], ["O", 0.5264, 0.4714, 0.6753]]}, "structure_after_r2scan": {"lattice_angstrom": [[9.228, 5.328, 0.0], [-9.228, 5.328, 0.0], [0.0, 0.0, 47.301]], "sites_fractional": [["Si", 0.003, 0.5017, 0.5791], ["Si", 0.1681, 0.8337, 0.5795], ["Si", 0.0094, 0.0014, 0.5797], ["Si", 0.1678, 0.3351, 0.5802], ["Si", 0.3426, 0.6728, 0.5794], ["Si", 0.3368, 0.1689, 0.58], ["Si", 0.5, 0.4998, 0.5801], ["Si", 0.6742, 0.8361, 0.58], ["Si", 0.505, 0.0028, 0.5801], ["Si", 0.666, 0.3346, 0.5792], ["Si", 0.8356, 0.6687, 0.5793], ["Si", 0.8372, 0.1643, 0.5798], ["C", 0.1717, 0.6679, 0.5668], ["C", 0.3363, 0.0006, 0.5668], ["C", 0.1714, 0.1711, 0.5663], ["C", 0.3353, 0.5024, 0.5668], ["C", 0.5069, 0.8373, 0.5666], ["C", 0.5016, 0.3354, 0.5659], ["C", 0.6678, 0.6666, 0.5668], ["C", 0.8391, 0.0002, 0.5662], ["C", 0.6702, 0.1686, 0.5669], ["C", 0.8357, 0.5015, 0.5665], ["C", 0.0022, 0.8321, 0.5658], ["C", 0.0015, 0.3343, 0.5665], ["Si", 0.1676, 0.6667, 0.5264], ["Si", 0.3338, 0.0001, 0.5266], ["Si", 0.1675, 0.1678, 0.5265], ["Si", 0.3335, 0.5001, 0.5265], ["Si", 0.5013, 0.8341, 0.5264], ["Si", 0.5, 0.3337, 0.5262], ["Si", 0.6668, 0.6666, 0.5265], ["Si", 0.8344, 0.9999, 0.5264], ["Si", 0.6671, 0.1669, 0.5265], ["Si", 0.8337, 0.5002, 0.5263], ["Si", 0.0001, 0.8329, 0.5262], ["Si", 0.0001, 0.3332, 0.5264], ["C", 0.1667, 0.5, 0.5129], ["C", 0.3333, 0.8333, 0.5129], ["C", 0.1667, 1.0, 0.5129], ["C", 0.3333, 0.3333, 0.5129], ["C", 0.5, 0.6667, 0.5129], ["C", 0.5, 0.1667, 0.5129], ["C", 0.6667, 0.5, 0.5129], ["C", 0.8333, 0.8333, 0.5129], ["C", 0.6667, 1.0, 0.5129], ["C", 0.8333, 0.3333, 0.5129], ["C", 0.0, 0.6667, 0.5129], ["C", 0.0, 0.1667, 0.5129], ["Si", 0.1667, 0.5, 0.4729], ["Si", 0.3333, 0.8333, 0.4729], ["Si", 0.1667, 1.0, 0.4729], ["Si", 0.3333, 0.3333, 0.4729], ["Si", 0.5, 0.6667, 0.4729], ["Si", 0.5, 0.1667, 0.4729], ["Si", 0.6667, 0.5, 0.4729], ["Si", 0.8333, 0.8333, 0.4729], ["Si", 0.6667, 1.0, 0.4729], ["Si", 0.8333, 0.3333, 0.4729], ["Si", 0.0, 0.6667, 0.4729], ["Si", 0.0, 0.1667, 0.4729], ["C", 0.1667, 0.6667, 0.4596], ["C", 0.3333, 0.0, 0.4596], ["C", 0.1667, 0.1667, 0.4596], ["C", 0.3333, 0.5, 0.4596], ["C", 0.5, 0.8333, 0.4596], ["C", 0.5, 0.3333, 0.4596], ["C", 0.6667, 0.6667, 0.4596], ["C", 0.8333, 0.0, 0.4596], ["C", 0.6667, 0.1667, 0.4596], ["C", 0.8333, 0.5, 0.4596], ["C", 0.0, 0.8333, 0.4596], ["C", 0.0, 0.3333, 0.4596], ["Si", 0.1667, 0.6667, 0.4197], ["Si", 0.3333, 0.0, 0.4197], ["Si", 0.1667, 0.1667, 0.4197], ["Si", 0.3333, 0.5, 0.4197], ["Si", 0.5, 0.8333, 0.4197], ["Si", 0.5, 0.3333, 0.4197], ["Si", 0.6667, 0.6667, 0.4197], ["Si", 0.8333, 0.0, 0.4197], ["Si", 0.6667, 0.1667, 0.4197], ["Si", 0.8333, 0.5, 0.4197], ["Si", 0.0, 0.8333, 0.4197], ["Si", 0.0, 0.3333, 0.4197], ["C", 1.0, 0.5, 0.4065], ["C", 0.1667, 0.8333, 0.4065], ["C", 0.0, 0.0, 0.4065], ["C", 0.1667, 0.3333, 0.4065], ["C", 0.3333, 0.6667, 0.4065], ["C", 0.3333, 0.1667, 0.4065], ["C", 0.5, 0.5, 0.4065], ["C", 0.6667, 0.8333, 0.4065], ["C", 0.5, 1.0, 0.4065], ["C", 0.6667, 0.3333, 0.4065], ["C", 0.8333, 0.6667, 0.4065], ["C", 0.8333, 0.1667, 0.4065], ["Si", 1.0, 0.5, 0.3664], ["Si", 0.1667, 0.8333, 0.3664], ["Si", 0.0, 0.0, 0.3664], ["Si", 0.1667, 0.3333, 0.3664], ["Si", 0.3333, 0.6667, 0.3664], ["Si", 0.3333, 0.1667, 0.3664], ["Si", 0.5, 0.5, 0.3664], ["Si", 0.6667, 0.8333, 0.3664], ["Si", 0.5, 1.0, 0.3664], ["Si", 0.6667, 0.3333, 0.3664], ["Si", 0.8333, 0.6667, 0.3664], ["Si", 0.8333, 0.1667, 0.3664], ["C", 0.1667, 0.6667, 0.3531], ["C", 0.3333, 0.0, 0.3531], ["C", 0.1667, 0.1667, 0.3531], ["C", 0.3333, 0.5, 0.3531], ["C", 0.5, 0.8333, 0.3531], ["C", 0.5, 0.3333, 0.3531], ["C", 0.6667, 0.6667, 0.3531], ["C", 0.8333, 0.0, 0.3531], ["C", 0.6667, 0.1667, 0.3531], ["C", 0.8333, 0.5, 0.3531], ["C", 0.0, 0.8333, 0.3531], ["C", 0.0, 0.3333, 0.3531], ["H", 0.1667, 0.6667, 0.3305], ["H", 0.3333, 0.0, 0.3305], ["H", 0.1667, 0.1667, 0.3305], ["H", 0.3333, 0.5, 0.3305], ["H", 0.5, 0.8333, 0.3305], ["H", 0.5, 0.3333, 0.3305], ["H", 0.6667, 0.6667, 0.3305], ["H", 0.8333, 0.0, 0.3305], ["H", 0.6667, 0.1667, 0.3305], ["H", 0.8333, 0.5, 0.3305], ["H", 0.0, 0.8333, 0.3305], ["H", 0.0, 0.3333, 0.3305], ["Si", 0.9985, 0.4941, 0.9988], ["Si", 0.1598, 0.8318, 0.9991], ["Si", 0.9939, 0.9986, 0.0012], ["Si", 0.169, 0.334, 0.999], ["Si", 0.3303, 0.669, 0.9987], ["Si", 0.3272, 0.1617, 0.9988], ["Si", 0.4988, 0.503, 0.9994], ["Si", 0.6642, 0.8323, 0.9989], ["Si", 0.4945, 0.9961, 0.0005], ["Si", 0.6644, 0.3285, 0.9998], ["Si", 0.8323, 0.6636, 0.0004], ["Si", 0.8314, 0.1622, 0.0012], ["C", 0.1618, 0.6646, 0.0122], ["C", 0.3287, 0.9976, 0.013], ["C", 0.1653, 0.166, 0.0129], ["C", 0.3329, 0.5018, 0.0125], ["C", 0.4979, 0.832, 0.013], ["C", 0.4973, 0.332, 0.0114], ["C", 0.6658, 0.6658, 0.0128], ["C", 0.8281, 0.9969, 0.0142], ["C", 0.6639, 0.1638, 0.0131], ["C", 0.8318, 0.4954, 0.0125], ["C", 0.9961, 0.8316, 0.0136], ["C", 0.0001, 0.3303, 0.0128], ["Si", 0.1656, 0.6663, 0.0526], ["Si", 0.332, 0.9993, 0.053], ["Si", 0.1667, 0.1668, 0.0529], ["Si", 0.3333, 0.5006, 0.0527], ["Si", 0.4997, 0.8329, 0.0529], ["Si", 0.4993, 0.333, 0.0526], ["Si", 0.6664, 0.6669, 0.0529], ["Si", 0.832, 0.9991, 0.0535], ["Si", 0.6662, 0.166, 0.0533], ["Si", 0.8333, 0.499, 0.0529], ["Si", 0.9994, 0.8329, 0.0532], ["Si", 0.0005, 0.333, 0.053], ["C", 0.1667, 0.5, 0.0664], ["C", 0.3333, 0.8333, 0.0664], ["C", 0.1667, 1.0, 0.0664], ["C", 0.3333, 0.3333, 0.0664], ["C", 0.5, 0.6667, 0.0664], ["C", 0.5, 0.1667, 0.0664], ["C", 0.6667, 0.5, 0.0664], ["C", 0.8333, 0.8333, 0.0664], ["C", 0.6667, 1.0, 0.0664], ["C", 0.8333, 0.3333, 0.0664], ["C", 0.0, 0.6667, 0.0664], ["C", 0.0, 0.1667, 0.0664], ["Si", 0.1667, 0.5, 0.1065], ["Si", 0.3333, 0.8333, 0.1065], ["Si", 0.1667, 1.0, 0.1065], ["Si", 0.3333, 0.3333, 0.1065], ["Si", 0.5, 0.6667, 0.1065], ["Si", 0.5, 0.1667, 0.1065], ["Si", 0.6667, 0.5, 0.1065], ["Si", 0.8333, 0.8333, 0.1065], ["Si", 0.6667, 1.0, 0.1065], ["Si", 0.8333, 0.3333, 0.1065], ["Si", 0.0, 0.6667, 0.1065], ["Si", 0.0, 0.1667, 0.1065], ["C", 0.1667, 0.6667, 0.1198], ["C", 0.3333, 0.0, 0.1198], ["C", 0.1667, 0.1667, 0.1198], ["C", 0.3333, 0.5, 0.1198], ["C", 0.5, 0.8333, 0.1198], ["C", 0.5, 0.3333, 0.1198], ["C", 0.6667, 0.6667, 0.1198], ["C", 0.8333, 0.0, 0.1198], ["C", 0.6667, 0.1667, 0.1198], ["C", 0.8333, 0.5, 0.1198], ["C", 0.0, 0.8333, 0.1198], ["C", 0.0, 0.3333, 0.1198], ["Si", 0.1667, 0.6667, 0.1597], ["Si", 0.3333, 0.0, 0.1597], ["Si", 0.1667, 0.1667, 0.1597], ["Si", 0.3333, 0.5, 0.1597], ["Si", 0.5, 0.8333, 0.1597], ["Si", 0.5, 0.3333, 0.1597], ["Si", 0.6667, 0.6667, 0.1597], ["Si", 0.8333, 0.0, 0.1597], ["Si", 0.6667, 0.1667, 0.1597], ["Si", 0.8333, 0.5, 0.1597], ["Si", 0.0, 0.8333, 0.1597], ["Si", 0.0, 0.3333, 0.1597], ["C", 1.0, 0.5, 0.1729], ["C", 0.1667, 0.8333, 0.1729], ["C", 0.0, 0.0, 0.1729], ["C", 0.1667, 0.3333, 0.1729], ["C", 0.3333, 0.6667, 0.1729], ["C", 0.3333, 0.1667, 0.1729], ["C", 0.5, 0.5, 0.1729], ["C", 0.6667, 0.8333, 0.1729], ["C", 0.5, 1.0, 0.1729], ["C", 0.6667, 0.3333, 0.1729], ["C", 0.8333, 0.6667, 0.1729], ["C", 0.8333, 0.1667, 0.1729], ["Si", 1.0, 0.5, 0.2129], ["Si", 0.1667, 0.8333, 0.2129], ["Si", 0.0, 0.0, 0.2129], ["Si", 0.1667, 0.3333, 0.2129], ["Si", 0.3333, 0.6667, 0.2129], ["Si", 0.3333, 0.1667, 0.2129], ["Si", 0.5, 0.5, 0.2129], ["Si", 0.6667, 0.8333, 0.2129], ["Si", 0.5, 1.0, 0.2129], ["Si", 0.6667, 0.3333, 0.2129], ["Si", 0.8333, 0.6667, 0.2129], ["Si", 0.8333, 0.1667, 0.2129], ["C", 0.1667, 0.6667, 0.2263], ["C", 0.3333, 0.0, 0.2263], ["C", 0.1667, 0.1667, 0.2263], ["C", 0.3333, 0.5, 0.2263], ["C", 0.5, 0.8333, 0.2263], ["C", 0.5, 0.3333, 0.2263], ["C", 0.6667, 0.6667, 0.2263], ["C", 0.8333, 0.0, 0.2263], ["C", 0.6667, 0.1667, 0.2263], ["C", 0.8333, 0.5, 0.2263], ["C", 0.0, 0.8333, 0.2263], ["C", 0.0, 0.3333, 0.2263], ["H", 0.1667, 0.6667, 0.2489], ["H", 0.3333, 0.0, 0.2489], ["H", 0.1667, 0.1667, 0.2489], ["H", 0.3333, 0.5, 0.2489], ["H", 0.5, 0.8333, 0.2489], ["H", 0.5, 0.3333, 0.2489], ["H", 0.6667, 0.6667, 0.2489], ["H", 0.8333, 0.0, 0.2489], ["H", 0.6667, 0.1667, 0.2489], ["H", 0.8333, 0.5, 0.2489], ["H", 0.0, 0.8333, 0.2489], ["H", 0.0, 0.3333, 0.2489], ["In", 0.1582, 0.0649, 0.8237], ["Ca", 0.3137, 0.8412, 0.9346], ["O", 0.8337, 0.5182, 0.6633], ["O", 0.4627, 0.9172, 0.679], ["O", 0.4918, 0.4952, 0.6151], ["O", 0.8406, 0.5963, 0.7304], ["In", 0.6905, 0.6064, 0.7583], ["O", 0.6606, 0.829, 0.9644], ["O", 0.5636, 0.0483, 0.7848], ["O", 0.182, 0.2416, 0.8471], ["O", 0.9847, 0.9057, 0.8502], ["O", 0.1818, 0.3469, 0.9642], ["In", 0.4591, 0.5972, 0.8157], ["In", 0.5087, 0.8269, 0.8781], ["In", 0.5152, 0.1807, 0.8106], ["O", 0.6753, 0.3621, 0.7874], ["O", 0.1521, 0.4075, 0.9053], ["O", 0.6611, 0.3167, 0.9637], ["Ca", 0.8928, 0.0161, 0.6414], ["Ca", 0.5926, 0.4818, 0.8755], ["O", 0.9035, 0.8059, 0.9132], ["In", 0.0273, 0.7483, 0.7541], ["O", 0.5095, 0.0019, 0.6152], ["In", 0.8564, 0.5053, 0.9373], ["O", 0.9729, 0.9017, 0.7373], ["O", 0.985, 0.8557, 0.6729], ["In", 0.0892, 0.9653, 0.9384], ["In", 0.989, 0.0929, 0.7501], ["Ca", 0.8228, 0.3184, 0.6381], ["O", 0.1406, 0.3157, 0.7433], ["In", 0.2555, 0.7254, 0.702], ["O", 0.67, 0.4911, 0.9193], ["Ca", 0.5564, 0.8538, 0.7573], ["O", 0.3423, 0.2137, 0.8005], ["O", 0.9474, 0.3647, 0.7807], ["O", 0.6076, 0.7159, 0.7842], ["O", 0.404, 0.7366, 0.8366], ["O", 0.188, 0.845, 0.7236], ["O", 0.9903, 0.4719, 0.9638], ["In", 0.8295, 0.8457, 0.7008], ["O", 0.8319, 0.6524, 0.9657], ["O", 0.1674, 0.8293, 0.6142], ["O", 0.3447, 0.1718, 0.6141], ["O", 0.0783, 0.6733, 0.8468], ["Ca", 0.8929, 0.5092, 0.8107], ["O", 0.3473, 0.6645, 0.7343], ["O", 0.2438, 0.4507, 0.6745], ["O", 0.3267, 0.68, 0.9646], ["O", 0.7084, 0.9123, 0.674], ["O", 0.0048, 0.5061, 0.6147], ["Ca", 0.4026, 0.0987, 0.8792], ["Ca", 0.8081, 0.8224, 0.8145], ["O", 0.7069, 0.0004, 0.861], ["In", 0.3203, 0.314, 0.7657], ["O", 0.6049, 0.2634, 0.8532], ["O", 0.3159, 0.9965, 0.8337], ["Ca", 0.3523, 0.5562, 0.9324], ["In", 0.0349, 0.7865, 0.8804], ["In", 0.1868, 0.5281, 0.6375], ["O", 0.3938, 0.2961, 0.9005], ["O", 0.3225, 0.1356, 0.6772], ["In", 0.5369, 0.8566, 0.6404], ["In", 0.6562, 0.5005, 0.6391], ["O", 0.6623, 0.3391, 0.614], ["In", 0.7329, 0.2296, 0.7635], ["O", 0.8303, 0.666, 0.6148], ["In", 0.1053, 0.5345, 0.8778], ["O", 0.5934, 0.7134, 0.9013], ["Ca", 0.0471, 0.2893, 0.8159], ["Ca", 0.4586, 0.5699, 0.7054], ["O", 0.3215, 0.1588, 0.9634], ["In", 0.2565, 0.7883, 0.8204], ["In", 0.7557, 0.2116, 0.8712], ["O", 0.6839, 0.8417, 0.6149], ["O", 0.2741, 0.4594, 0.7925], ["In", 0.1855, 0.2453, 0.8893], ["O", 0.9788, 0.0025, 0.9674], ["O", 0.0288, 0.9989, 0.613], ["O", 0.0008, 0.069, 0.7947], ["O", 0.1469, 0.6852, 0.7831], ["O", 0.8746, 0.6922, 0.787], ["O", 0.8406, 0.1575, 0.6142], ["O", 0.1512, 0.8385, 0.9646], ["In", 0.0671, 0.3202, 0.7003], ["O", 0.7721, 0.0733, 0.7398], ["O", 0.3605, 0.6856, 0.6152], ["In", 0.4685, 0.2718, 0.7089], ["O", 0.6574, 0.7421, 0.7266], ["O", 0.9484, 0.3636, 0.8503], ["O", 0.306, 0.7011, 0.8961], ["O", 0.1663, 0.6817, 0.6628], ["O", 0.2061, 0.9516, 0.9039], ["O", 0.5017, 0.5105, 0.9637], ["In", 0.1517, 0.0037, 0.704], ["In", 0.154, 0.5127, 0.7599], ["O", 0.9865, 0.5971, 0.9023], ["O", 0.5306, 0.0205, 0.9039], ["In", 0.0021, 0.2783, 0.9388], ["O", 0.1686, 0.3458, 0.6153], ["O", 0.8601, 0.2625, 0.6824], ["O", 0.4977, 0.4404, 0.74], ["O", 0.0147, 0.1093, 0.9138], ["O", 0.8274, 0.1574, 0.9661], ["O", 0.0057, 0.0996, 0.7], ["In", 0.6549, 0.1232, 0.9406], ["Ca", 0.3353, 0.0017, 0.6416], ["O", 0.6283, 0.6256, 0.8399], ["In", 0.8451, 0.4482, 0.7035], ["In", 0.7083, 0.7047, 0.9381], ["In", 0.4875, 0.3317, 0.9423], ["O", 0.0545, 0.5022, 0.7182], ["O", 0.8208, 0.2783, 0.9142], ["In", 0.0022, 0.7127, 0.643], ["In", 0.6803, 0.0669, 0.6982], ["Ca", 0.3179, 0.309, 0.6449], ["O", 0.6511, 0.2461, 0.7186], ["Ca", 0.8434, 0.9336, 0.8854], ["O", 0.2825, 0.156, 0.7353], ["O", 0.4864, 0.9963, 0.9659], ["O", 0.5286, 0.4388, 0.6765]]}, "definitions": "The barrier for holes is the channel's valence edge less the insulator's, and that for electrons is the insulator's conduction edge less the channel's. By our own rule, the glass's valence edge passes over one filled level for every 20 anions, which in oxides usually puts it 0.2 to 0.7 eV under the highest, and with nitrogen can put it further. Its conduction edge passes over up to as many empty levels that are spread over fewer than ten atoms.", "notes_on_the_results": {"why_null": "Most of this design's stacks have no gap, so charge can cross their interfaces and pin the line-up. The mean barriers are left null, as are those of each stack with no gap."}, "run_times": ["r²SCAN and HSE06 on the channel's crystal (8 atoms): 8 s on 16 vCPUs (Intel Xeon).", "melt, quench and vibrations of the glass with PET-MAD, 6 runs (115 atoms): 1,705 to 2,673 s each on 4 vCPUs (AMD EPYC).", "r²SCAN relaxation of the glass in the DFT code, 6 runs (115 atoms): 156 to 568 s each on 16 vCPUs (Intel Xeon).", "levels of the glass in the DFT code, once with HSE06 and twice with dielectric-dependent PBE0, 6 runs (115 atoms): 497 to 1,709 s each on 16 vCPUs (Intel Xeon).", "melt and quench of the insulator on the channel with PET-MAD, 10 runs (288 atoms): 1,103 to 1,946 s each on 16 vCPUs (AMD EPYC).", "r²SCAN relaxation of the stack in the DFT code, 10 runs (384 atoms): 198 to 537 s each on 16 vCPUs (AMD EPYC, Intel Xeon)."]}